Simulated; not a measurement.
{"formula": "C15H19NO3S", "space_group": "P-1", "property": "electric field gradients and quadrupole couplings", "method": {"name": "r²SCAN+rVV10", "program": "dft", "known_error": "In our tests on 74 crystals, 83 quadrupole couplings of various elements lay typically 10% from the measured ones, and within 25% four times in five, though small ones can be far off."}, "notes": ["The gradients are for atoms at rest. Vzz is the tensor's principal value of largest size. A coupling is the size of eQVzz/h, for the isotope's tabulated quadrupole moment Q (Stone, IAEA, INDC(NDS)-0833, 2021). A site's number counts its element's sites in the structure's order.", "Our tests had no ²H, and no ¹⁴N in a molecule. Where water or a CH₃, NH₃ or NH₄ group turns, a measured coupling is an average, and can be far smaller.", "The remaining notes are on the crystal's structure and ground state.", "In a crystal of molecules, the gap in r²SCAN+rVV10 was typically 35 to 45% narrower than by G₀W₀ in our tests."], "caution": "Some of these results are doubtful; see the notes after them.", "values": {"sites": {"C1": {"Vzz_1e21_V_per_m2": -3.41, "asymmetry": 0.2}, "C2": {"Vzz_1e21_V_per_m2": 2.05, "asymmetry": 0.52}, "C3": {"Vzz_1e21_V_per_m2": 1.88, "asymmetry": 0.54}, "C4": {"Vzz_1e21_V_per_m2": 1.92, "asymmetry": 0.3}, "C5": {"Vzz_1e21_V_per_m2": 0.79, "asymmetry": 0.79}, "C6": {"Vzz_1e21_V_per_m2": 5.03, "asymmetry": 0.06}, "C7": {"Vzz_1e21_V_per_m2": 2.48, "asymmetry": 0.43}, "C8": {"Vzz_1e21_V_per_m2": 4.61, "asymmetry": 0.1}, "C9": {"Vzz_1e21_V_per_m2": 2.15, "asymmetry": 0.67}, "C10": {"Vzz_1e21_V_per_m2": 2.86, "asymmetry": 0.21}, "C11": {"Vzz_1e21_V_per_m2": 1.14, "asymmetry": 0.98}, "C12": {"Vzz_1e21_V_per_m2": 1.13, "asymmetry": 0.34}, "C13": {"Vzz_1e21_V_per_m2": 3.06, "asymmetry": 0.12}, "C14": {"Vzz_1e21_V_per_m2": 2.42, "asymmetry": 0.19}, "C15": {"Vzz_1e21_V_per_m2": -3.62, "asymmetry": 0.98}, "H1": {"Vzz_1e21_V_per_m2": 2.55, "asymmetry": 0.04, "isotope": "2H", "quadrupole_coupling_size_MHz": 0.176, "highest_NQR_line_MHz": 0.134}, "H2": {"Vzz_1e21_V_per_m2": 2.78, "asymmetry": 0.02, "isotope": "2H", "quadrupole_coupling_size_MHz": 0.192, "highest_NQR_line_MHz": 0.145}, "H3": {"Vzz_1e21_V_per_m2": 2.92, "asymmetry": 0.09, "isotope": "2H", "quadrupole_coupling_size_MHz": 0.202, "highest_NQR_line_MHz": 0.155}, "H4": {"Vzz_1e21_V_per_m2": 2.65, "asymmetry": 0.03, "isotope": "2H", "quadrupole_coupling_size_MHz": 0.183, "highest_NQR_line_MHz": 0.139}, "H5": {"Vzz_1e21_V_per_m2": 2.83, "asymmetry": 0.09, "isotope": "2H", "quadrupole_coupling_size_MHz": 0.196, "highest_NQR_line_MHz": 0.151}, "H6": {"Vzz_1e21_V_per_m2": 2.76, "asymmetry": 0.02, "isotope": "2H", "quadrupole_coupling_size_MHz": 0.19, "highest_NQR_line_MHz": 0.144}, "H7": {"Vzz_1e21_V_per_m2": 2.75, "asymmetry": 0.09, "isotope": "2H", "quadrupole_coupling_size_MHz": 0.19, "highest_NQR_line_MHz": 0.147}, "H8": {"Vzz_1e21_V_per_m2": 2.73, "asymmetry": 0.08, "isotope": "2H", "quadrupole_coupling_size_MHz": 0.189, "highest_NQR_line_MHz": 0.145}, "H9": {"Vzz_1e21_V_per_m2": 2.69, "asymmetry": 0.07, "isotope": "2H", "quadrupole_coupling_size_MHz": 0.186, "highest_NQR_line_MHz": 0.143}, "H10": {"Vzz_1e21_V_per_m2": 2.59, "asymmetry": 0.1, "isotope": "2H", "quadrupole_coupling_size_MHz": 0.179, "highest_NQR_line_MHz": 0.138}, "H11": {"Vzz_1e21_V_per_m2": 2.78, "asymmetry": 0.03, "isotope": "2H", "quadrupole_coupling_size_MHz": 0.192, "highest_NQR_line_MHz": 0.145}, "H12": {"Vzz_1e21_V_per_m2": 3.39, "asymmetry": 0.15, "isotope": "2H", "quadrupole_coupling_size_MHz": 0.235, "highest_NQR_line_MHz": 0.185}, "H13": {"Vzz_1e21_V_per_m2": 2.77, "asymmetry": 0.02, "isotope": "2H", "quadrupole_coupling_size_MHz": 0.191, "highest_NQR_line_MHz": 0.144}, "H14": {"Vzz_1e21_V_per_m2": 2.84, "asymmetry": 0.07, "isotope": "2H", "quadrupole_coupling_size_MHz": 0.196, "highest_NQR_line_MHz": 0.151}, "H15": {"Vzz_1e21_V_per_m2": 2.68, "asymmetry": 0.02, "isotope": "2H", "quadrupole_coupling_size_MHz": 0.185, "highest_NQR_line_MHz": 0.14}, "H16": {"Vzz_1e21_V_per_m2": 2.8, "asymmetry": 0.07, "isotope": "2H", "quadrupole_coupling_size_MHz": 0.194, "highest_NQR_line_MHz": 0.149}, "H17": {"Vzz_1e21_V_per_m2": 2.88, "asymmetry": 0.07, "isotope": "2H", "quadrupole_coupling_size_MHz": 0.199, "highest_NQR_line_MHz": 0.153}, "H18": {"Vzz_1e21_V_per_m2": 2.76, "asymmetry": 0.02, "isotope": "2H", "quadrupole_coupling_size_MHz": 0.191, "highest_NQR_line_MHz": 0.144}, "H19": {"Vzz_1e21_V_per_m2": 2.91, "asymmetry": 0.07, "isotope": "2H", "quadrupole_coupling_size_MHz": 0.201, "highest_NQR_line_MHz": 0.155}, "O1": {"Vzz_1e21_V_per_m2": 17.3, "asymmetry": 0.67, "isotope": "17O", "quadrupole_coupling_size_MHz": 10.7, "highest_NQR_line_MHz": 2.99}, "O2": {"Vzz_1e21_V_per_m2": 15.7, "asymmetry": 0.36, "isotope": "17O", "quadrupole_coupling_size_MHz": 9.72, "highest_NQR_line_MHz": 2.85}, "O3": {"Vzz_1e21_V_per_m2": -14.8, "asymmetry": 0.01, "isotope": "17O", "quadrupole_coupling_size_MHz": 9.13, "highest_NQR_line_MHz": 2.74}, "N": {"Vzz_1e21_V_per_m2": -10.1, "asymmetry": 0.32, "Vzz_axis": "at 64° to the line to its nearest atom, an H", "isotope": "14N", "quadrupole_coupling_size_MHz": 4.99, "highest_NQR_line_MHz": 4.14}, "S": {"Vzz_1e21_V_per_m2": -26.4, "asymmetry": 0.61, "isotope": "33S", "quadrupole_coupling_size_MHz": 44.2, "highest_NQR_line_MHz": 23.5}}}, "structure": {"cell": {"a": 7.625, "b": 9.454, "c": 9.601, "alpha": 94.41, "beta": 102.05, "gamma": 97.64}, "sites": [["C", "2i", 0.0183, 0.0173, 0.1954], ["C", "2i", 0.0279, 0.2119, 0.6853], ["C", "2i", 0.0912, 0.9103, 0.2735], ["C", "2i", 0.1323, 0.1317, 0.1622], ["C", "2i", 0.139, 0.1683, 0.5766], ["C", "2i", 0.2027, 0.5438, 0.1204], ["C", "2i", 0.2199, 0.4062, 0.4804], ["C", "2i", 0.2444, 0.8877, 0.9142], ["C", "2i", 0.264, 0.5315, 0.7327], ["C", "2i", 0.2789, 0.9249, 0.3196], ["C", "2i", 0.2811, 0.3011, 0.5877], ["C", "2i", 0.2994, 0.3746, 0.7446], ["C", "2i", 0.3195, 0.1428, 0.21], ["C", "2i", 0.3938, 0.0405, 0.29], ["C", "2i", 0.4848, 0.3739, 0.8399], ["H", "2i", 0.0611, 0.7147, 0.3635], ["H", "2i", 0.0557, 0.141, 0.4682], ["H", "2i", 0.0769, 0.2114, 0.0982], ["H", "2i", 0.0714, 0.3951, 0.4531], ["H", "2i", 0.1131, 0.4886, 0.1801], ["H", "2i", 0.1202, 0.5317, 0.731], ["H", "2i", 0.1686, 0.6508, 0.1056], ["H", "2i", 0.1981, 0.7841, 0.8494], ["H", "2i", 0.2114, 0.882, 1.0192], ["H", "2i", 0.1927, 0.4818, 0.0175], ["H", "2i", 0.2026, 0.0753, 0.608], ["H", "2i", 0.2242, 0.2254, 0.869], ["H", "2i", 0.2711, 0.39, 0.3836], ["H", "2i", 0.335, 0.8436, 0.3818], ["H", "2i", 0.3439, 0.6051, 0.8234], ["H", "2i", 0.3901, 0.9157, 0.9274], ["H", "2i", 0.4056, 0.2323, 0.1825], ["H", "2i", 0.4113, 0.2744, 0.573], ["H", "2i", 0.4604, 0.9506, 0.672], ["O", "2i", 0.1657, 0.998, 0.8425], ["O", "2i", 0.3828, 0.5531, 0.2086], ["O", "2i", 0.4897, 0.6848, 0.0511], ["N", "2i", 0.1623, 0.2949, 0.8071], ["S", "2i", 0.3139, 0.5853, 0.5674]], "relaxed_in": "r²SCAN+rVV10", "starting_structure": "a measured one from the Crystallography Open Database"}, "ground_state": {"method": "r²SCAN+rVV10", "program": "dft", "energy_above_hull_meV_per_atom": 178, "magnetic_order": "none"}, "notes_on_the_results": {"notes": ["By Löwdin's projections, N's p orbital along the axis of Vzz holds 1.72 electrons, and the two across it 1.18 each on average. These counts move charge from anions to cations, so they compare only between sites with like neighbours, and to about 0.03 electron. In our tests such counts followed large changes of a gradient, but not always those of about 10%.", "Where the asymmetry is near 1, Vzz's sign and axis say little.", "The remaining notes are on the crystal's structure and ground state.", "Its volume ends 7% smaller than in the measured structure from which it began. The calculation leaves out thermal and zero-point expansion."]}, "run_times": {"this_property": ["r²SCAN+rVV10 single point with electric field gradients (78 atoms, 72 k-points): 44 s on 16 vCPUs (Intel Xeon).", "r²SCAN+rVV10 single point (78 atoms, 72 k-points): 92 s on 16 vCPUs (Intel Xeon).", "Together these used 36 vCPU-minutes."]}}